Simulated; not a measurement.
{"formula": "Pd3PtB2", "space_group": "Pm", "property": "relaxed structure and formation energy", "method": {"name": "r²SCAN", "program": "our DFT code", "known_error": "On alloys and other crystals with few anions or none in our tests, it missed measured formation enthalpies by 0.05 eV per atom and volumes by 1.5% on average. Its competing phases and elements may have used any of our builds. Put on one zero, their energies agreed within 0.13 meV per atom in nine of ten, but about one magnetic run in fifty ended in another state."}, "notes": ["A learned potential took the relaxation's first steps, and DFT finished it. No distortion of lower symmetry was looked for, except any that an order of spins or orbitals brings, so the crystal may be unstable against one.", "The values with spin–orbit coupling rest on a further run, with no atom moved. All the others leave it out. In our tests on six compounds, our DFT code and VASP differed by 0.01 eV per atom on average in the coupling's effect on the formation energy.", "The hull is built from a list of measured and predicted phases of these elements, in the same method. Most of those were relaxed by a learned potential and then loosely by DFT, which in a few left the potential's cell as it was.", "In our tests the cohesive energies of 22 transition metals missed by 0.4 eV per atom on average, and a compound carries its elements' errors in proportion.", "The states at the Fermi level are averaged over about 0.1 eV.", "A label such as Pd1 counts that element's sites, in the structure's order.", "The formation energy is relative to fcc Pd (ferromagnetic in r²SCAN, unlike the real metal; the moments lower that metal by about 10 meV per Pd atom), fcc Pt and α-rhombohedral B.", "Our list of phases has no other structure of this formula, so none was compared."], "values": {"formation_energy_eV_per_atom": -0.301, "energy_above_hull_meV_per_atom": 0, "cohesive_energy_eV_per_atom": 5.36, "band_gap_eV": 0.0, "states_at_fermi_level_per_eV_per_atom": 0.27, "unenhanced_sommerfeld_coefficient_mJ_per_K2_per_mol_of_atoms": 0.62, "density_g_per_cm3": 11.57, "volume_Å3_per_atom": 12.82, "magnetic_order": "none", "formation_energy_with_spin_orbit_eV_per_atom": -0.288, "band_gap_with_spin_orbit_eV": 0.0, "states_at_fermi_level_with_spin_orbit_per_eV_per_atom": 0.27, "dimensions_of_bonding": 3, "is_polar": true, "nearest_neighbours_Å": {"Pt–B": 2.08, "Pd–B": 2.13}, "neighbours": {"Pd1": "3 B (2 at 2.13 and 1 at 2.15 Å), 6 Pd at 2.82 to 3.00 Å and 4 Pt (2 at 3.05 and 2 at 3.06 Å)", "Pd2": "3 B (2 at 2.13 and 1 at 2.17 Å), 6 Pd at 2.82 to 3.07 Å and 4 Pt (2 at 2.96 and 2 at 2.99 Å)", "Pd3": "3 B (1 at 2.13 and 2 at 2.15 Å), 2 Pt at 2.79 and 2.90 Å and 8 Pd at 2.94 to 3.07 Å", "Pt": "3 B (2 at 2.08 and 1 at 2.11 Å) and 10 Pd at 2.79 to 3.06 Å", "B1": "2 Pt at 2.08 Å and 4 Pd (3 at 2.15 and 1 at 2.17 Å) [BPt₂Pd₄ octahedron, angles 83 to 100°]", "B2": "1 Pt at 2.11 Å and 5 Pd at 2.13 Å [BPtPd₅ octahedron, angles 83 to 97°]"}, "shortest_distances_of_other_pairs_Å": {"Pt–Pt": 3.18}, "lowest_mixture_of_other_formulas": [{"formula": "Pd2B", "space_group": "Pnnm", "share_of_atoms": 0.5, "formation_energy_eV_per_atom": -0.277, "structure_is_from": "the Materials Project"}, {"formula": "PdPtB", "space_group": "Pmn2_1", "share_of_atoms": 0.5, "formation_energy_eV_per_atom": -0.314, "structure_is_from": "Alexandria"}], "energy_above_that_mixture_meV_per_atom": -5}, "structure": {"cell": {"a": 4.638, "b": 3.181, "c": 5.214, "beta": 91.02}, "sites": [["Pd", "1a", 0, 0, 0], ["Pd", "1a", 0.4884, 0, 0.6857], ["Pd", "1b", 0.4956, 0.5, 0.1824], ["Pt", "1b", 0.988, 0.5, 0.4987], ["B", "1a", 0.7527, 0, 0.3459], ["B", "1b", 0.2406, 0.5, 0.8383]], "relaxed_in": "r²SCAN", "before_relaxation": {"source": "a calculated one from the Open Quantum Materials Database", "space_group": "Pm", "cell": {"a": 4.757, "b": 3.178, "c": 5.182, "beta": 91.15}, "sites": [["Pd", "1a", 0, 0, 0], ["Pd", "1a", 0.4927, 0, 0.6904], ["Pd", "1b", 0.4958, 0.5, 0.1868], ["Pt", "1b", 0.9905, 0.5, 0.5001], ["B", "1a", 0.753, 0, 0.3481], ["B", "1b", 0.2437, 0.5, 0.8409]]}}, "notes_on_the_results": {"notes": ["The relaxed crystal is itself among the listed phases, one from OQMD.", "No lower state came from starting with parallel spins."]}, "run_times": {"relaxation_and_ground_state": ["The learned potential PET-MAD, first guess at the structure, which DFT may not use (6 atoms): 11 s on 4 vCPUs (Intel Xeon).", "Our DFT code, r²SCAN single point, 5 runs (6 atoms): from 12 s (120 k-points, spin-polarised) to 31 s (1,120 k-points) on 4 vCPUs (AMD EPYC), summing to 92 s.", "Our DFT code, r²SCAN relaxation (6 atoms, 480 k-points, 6 steps): 9 s on 16 vCPUs (AMD EPYC).", "Our DFT code, r²SCAN single point with band energies (6 atoms, 560 k-points, bands at 707 k-points): 13 s on 16 vCPUs (AMD EPYC).", "Our DFT code, r²SCAN single point with density of states (6 atoms, 252 k-points, 2,016-point k-mesh for the density of states): 8 s on 16 vCPUs (AMD EPYC).", "Our DFT code, r²SCAN+SOC single point with density of states (6 atoms, 252 k-points, 2,016-point k-mesh for the density of states): 29 s on 16 vCPUs (AMD EPYC).", "Together these used 23 vCPU-minutes."]}}